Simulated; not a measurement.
{"formula": "KLiScBr5", "space_group": "C2/c", "property": "Bader charges", "method": {"name": "r²SCAN+rVV10, with Bader's analysis of the density", "program": "our DFT code", "known_error": "In our tests on over 100 crystals, our DFT code's and VASP's mean charges of an element differed by 0.01 e in the median, and by about 0.3 e at most, in perchlorates, where our DFT code's match a calculation with all the electrons."}, "notes": ["Sites are numbered by element in the order of the structure's list, and are given only where an element's atoms differ by 0.05 e or more.", "A Bader charge is not an oxidation state: in a salt it's usually smaller, and in an alloy it also counts how the atoms share the space.", "Our own script averages the atoms' charges, and gives any maximum of the density on a bond between two like atoms of a non-metal or metalloid to those atoms.", "The remaining notes are on the crystal's structure and ground state.", "The gap of a halide in r²SCAN+rVV10 is typically 25 to 35% too narrow, by our tests."], "structure": {"cell": {"a": 8.703, "b": 12.08, "c": 9.862, "beta": 110.4}, "sites": [["K", "4e", 0, 0.3571, 0.25], ["Li", "4e", 0, 0.6871, 0.25], ["Sc", "4a", 0, 0, 0], ["Br", "4e", 0, 0.0828, 0.25], ["Br", "8f", 0.1172, 0.1944, 0.6075], ["Br", "8f", 0.196, 0.4302, 0.9501]], "relaxed_in": "r²SCAN+rVV10", "starting_structure": "a calculated one from the Alexandria database"}, "values": {"mean_charges_e": {"K": 0.87, "Li": 0.9, "Sc": 1.94, "Br": -0.74}, "charges_of_unlike_sites_e": {"Br1": -0.69, "Br2": -0.75, "Br3": -0.76}, "mean_basin_volumes_Å3": {"K": 22.9, "Li": 3.8, "Sc": 10.4, "Br": 40.9}}, "ground_state": {"method": "r²SCAN+rVV10", "program": "our DFT code", "energy_above_hull_meV_per_atom": 38, "magnetic_order": "none"}, "run_times": {"this_property": ["Our DFT code, r²SCAN+rVV10 single point with Bader charges (16 atoms, 96 k-points): 17 s on 16 vCPUs (Intel Xeon)."]}}